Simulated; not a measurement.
{"formula": "Y3Pd2Au", "space_group": "P2_1/m", "property": "optical response and colour of a metal", "method": {"name": "r²SCAN", "program": "dft", "known_error": "In our tests on 21 metals, its reflectance near 633 nm missed the measured one by 4 percentage points in the median, but by 19 to 28 in copper, TiN and AuAl₂, and in an earlier test by 38 in VN."}, "notes": ["The spectrum is that of independent particles, without local fields or spin–orbit coupling. The free electrons' damping isn't calculated, but taken as 0.1 eV. The transitions between bands are smeared by 0.1 eV, and their lifetimes, which would smooth peaks and dips, are left out.", "A reflectance is a flat surface's at normal incidence, and the colour is that of its mirror reflection in daylight. They and ε are means over polarisations. The film is free-standing and has that mean ε, and the sunlight is AM1.5G. The sphere is far smaller than the wavelength, and a value for a range is a mean over photon energy.", "The lowest plasmon is taken as the first energy at which ε₁ rises through zero with an ε₂ under 2, or under 5 if that zero is sharp. The strongest peak of energy loss can lie far higher. Over 8 eV ε₁ often grazes zero, so the plasmon can be many eV wide, and another zero could have counted. Its energy hasn't been tested against measurement."], "values": {"unscreened_plasma_energy_of_free_electrons_eV": 3.0, "least_unscreened_plasma_energy_over_polarisations_eV": 2.48, "polarisation_of_plasmon_and_onset": "in the direction in which the crystal conducts best", "lowest_plasmon_eV": 11.78, "interband_onset_eV": null, "reflectance_percent": {"450 nm": 41, "550 nm": 50, "633 nm": 54, "650 nm": 55}, "permittivity_at_633_nm": {"ε1": -4.5, "ε2": 13}, "interband_ε2": {"0.5 eV": 73, "0.75 eV": 53, "1 eV": 35, "1.25 eV": 26, "1.5 eV": 17, "2 eV": 13, "3 eV": 8.1, "5 eV": 6.1}, "plasmonic_quality_−ε1/ε2_at_633_nm": 0.33, "colour_CIELAB": {"L*": 76, "a*": 0, "b*": 8, "C*": 8}, "sunlight_absorbed_by_an_opaque_piece_percent": 41, "daylight_through_a_10_nm_film_percent": 36, "width_of_hyperbolic_range_eV": 0.0, "absorption_of_a_small_sphere_in_water_um2_per_um3": {"400 to 700 nm": 24, "700 to 1350 nm": 6.7}, "mean_interband_ε2_from_800_to_2500_nm": 38}, "structure": {"cell": {"a": 5.585, "b": 4.618, "c": 10.701, "beta": 96.85}, "sites": [["Y", "2e", 0.0928, 0.25, 0.2926], ["Y", "2e", 0.2488, 0.25, 0.9551], ["Y", "2e", 0.3818, 0.25, 0.6192], ["Pd", "2e", 0.5835, 0.25, 0.1977], ["Pd", "2e", 0.8537, 0.25, 0.5258], ["Au", "2e", 0.731, 0.25, 0.8578]], "relaxed_in": "r²SCAN", "starting_structure": "a guess, made by putting other elements into another crystal's structure, and relaxing or resizing it with learned potentials"}, "ground_state": {"method": "r²SCAN", "program": "dft", "energy_above_hull_meV_per_atom": 0, "magnetic_order": "none"}, "notes_on_the_results": {"notes": ["The free electrons' plasma energy is 3.00 eV (3.4 along b, 3.0 perpendicular to the ab plane and 2.5 along a). The plasmon is given for light polarised in the direction in which the crystal conducts best. That polarisation's ε₁ first rises through zero at 2.40 eV, but with an ε₂ of 7.5 that is too damped to count as a plasmon. The lowest zero that is sharp, or has little loss, is the plasmon at 11.78 eV.", "For light polarised in the direction in which the crystal conducts best, the ε₂ of the transitions between bands is already over 1 at 0.3 eV, the lowest energy that is looked at, so no onset is given. A clear window, in which it stays under 1 just above the plasmon, is looked for only where the plasmon lies under 5 eV.", "At 633 nm, by axis, ε is −7.1 + 16i at 7° from c, −3.8 + 15i nearly perpendicular to the bc plane and −2.5 + 8.9i along b. Depending on the polarisation, the reflectance runs from 47 to 60%, a contrast of 13 points.", "The absorption of a small sphere of it in water has no strong, clear peak between 0.5 and 5 eV, but rises to 72 μm² per μm³ by 5 eV. The sphere's plasmon needs ε₁ near −3.5 and a small ε₂.", "From 2.41 eV to 5.06 eV, ε₁ is negative for one polarisation and positive for another, and that is the widest of several such stretches. But to count as hyperbolic it has to be larger in size than ε₂ in both, and no such range is 0.05 eV wide. Within that stretch it comes nearest at 2.74 eV, where ε is −3.7 + 10i at 22° from a and 2.3 + 6.3i along b."]}, "run_times": {"this_property": ["r²SCAN single point with independent-particle optics (12 atoms, 216 k-points, 217 bands, k·p interpolation between the k-points): 83 s on 16 vCPUs (AMD EPYC)."]}}